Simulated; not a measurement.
{"material": "Ti₂AlC on AlSb(001)", "family": "semiconductors under one contact", "design": {"semiconductor": "AlSb", "face": "(001)", "contact": "Ti2AlC"}, "name": "Ti₂AlC on AlSb(001)", "semiconductor": "AlSb", "semiconductor_face": "(001)", "contact": "Ti2AlC", "contact_structure": "MAX phase", "contact_space_group": "P6_3/mmc", "spin": "none, so any magnetic order is left out", "terminating_element": null, "segregated_element": null, "method": "Periodic cells of alternating semiconductor and contact, each with two interfaces and its own orientation of the contact, which takes the strain. The learned potential PET-MAD chose each cell's endings and arrangement. Our DFT code then relaxed all but the semiconductor's middle in r²SCAN (PAW, 480 eV). A barrier joins r²SCAN's Fermi level to the bulk's HSE06 band edges through the electrostatic potential in that middle, with spin–orbit coupling in the valence edge. It and the interface energy are means of the cell's two interfaces. The interface energy is against the bulk semiconductor and the strained contact, whose strain energy is the learned potential's, at the chemical potentials given, which are in the middle of any range that is left free, and against the pure element for any added atoms. That with no reservoir has each cell at the potentials that favour it least, of those that the two crystals allow. A relaxation has settled once its forces are under 0.12 eV/Å and the next step promises under 0.03 eV, or once they are under 0.35 eV/Å and two steps have gained under 0.03 eV.", "check_against_measurements": {"summary": "The calculated electron barriers were compared with 84 published values, for cleanly laid metals and a few silicides on 16 semiconductors, and their difference between two semiconductors under one contact was 0.42 eV off (root mean square), or 0.38 eV without two partly finished cases. Diamond, SiC, GaN and ZnO were then set aside, as their barriers had been 0.6 to 1.2 eV off in separate checks of changing the contact, and on the other eleven it was 0.30 eV off, against 0.58 eV for predicting none, with barriers that were 0.16 eV too low on average, and nearly 0.4 eV on ZnS, ZnTe and CdTe. The difference between two contacts on one III–V crystal was worse than predicting none, and so was that between two nitrides or other such compounds on Si or Ge. On Ge, counting a later comparison, six of the seven contacts that were calculated under 0.35 eV measure 0.49 to 0.60. The ordered alloys, InAs, GaSb, AlSb, AlP, BP, BAs, BeTe, CdSe, the polar faces of CdS, compound contacts on any of these but Si and Ge, hole barriers, interface energies and the effect of changing the face are unchecked.", "properties": {"electron barrier": {"bar": "missed, with an error in a change of 0.42 eV, against a bar of 0.40 and 1.50 for predicting no change, once two partly finished cases are counted", "least_change_taken_as_resolved": "0.45 eV"}}, "failed": {"a barrier's change between two contacts on one III–V crystal": "an error in a change of 0.22 eV, against a bar of 0.40 and 0.17 for predicting no change", "a barrier's change between two nitrides or other such compounds on Si or Ge": "an error in a change of 0.36 eV, against a bar of 0.40 and 0.26 for predicting no change"}}, "notes": ["every interface is clean and at 0 K; the search lets the outer 3 to 4 Å of each crystal mix, which for a reactive metal can take up most or all of the contact, as that may be only 11 Å thick", "the search is short and can miss the lowest arrangement, and the barriers have no image lowering or band bending", "the k-mesh is shifted to leave out the zone's centre, so states at a band's very edge aren't sampled; a negative barrier means that the Fermi level lies in the band, and its size is rough", "VASP supplied the band edges' small steps from the k-mesh to the true extrema, and the spin–orbit shift"], "electron_barrier_eV": 1.01, "hole_barrier_eV": 0.56, "hse06_band_gap_eV": 1.57, "interface_energy_J_per_m2": 0.96, "interface_energy_with_no_reservoir_J_per_m2": 1.41, "values_are": "means over the cells", "cells_without_a_result": 0, "barrier_standard_error_eV": 0.13, "barrier_standard_error_is": "from the difference between a cell's two interfaces", "chemical_potentials_against_the_elements_eV": {"Al": -0.27, "Sb": -0.27, "Ti": -0.76, "C": -1.52}, "cells": [{"contact_face": "(0001)", "contact_strains_percent": [1.1, -2.7], "area_angstrom2": 95.5, "formula": "C48Al77Sb47Ti97", "electron_barrier_eV": 1.04, "hole_barrier_eV": 0.53, "interface_energy_J_per_m2": 0.94, "rough_electron_barriers_at_the_semiconductors_upper_and_lower_faces_from_the_field_in_its_middle_eV": [0.91, 1.16], "k_mesh": [4, 2, 1], "largest_force_eV_per_angstrom": 0.064, "relaxation_settled": true, "thickest_mixed_layer_angstrom": 0.2, "contact_atoms": 181, "contact_atoms_over_3.6_angstrom_from_the_semiconductors": 151, "structure_from_the_learned_potential": {"lattice_angstrom": [[4.37, 4.37, 0.0], [-13.11, 8.74, 0.0], [-4.55, 5.8, 51.944]], "species": ["Ti", "Ti", "Ti", "Ti", "Ti", "Ti", "Ti", "Ti", "Ti", "Ti", "Ti", "Ti", "C", "C", "C", "C", "C", "C", "C", "C", "C", "C", "C", "C", "Ti", "Ti", "Ti", "Ti", "Ti", "Ti", "Ti", "Ti", "Ti", "Ti", "Ti", "Ti", "Sb", "Sb", "Sb", "Al", "Sb", "Sb", "Al", "Al", "Sb", "Al", "Al", "Al", "Sb", "Sb", "Sb", "Sb", "Sb", "Al", "Al", "Al", "Al", "Al", "Sb", "Sb", "Sb", "Sb", "Sb", "Al", "Al", "Al", "Al", "Al", "Sb", "Sb", "Sb", "Sb", "Sb", "Al", "Al", "Al", "Al", "Al", "Sb", "Sb", "Sb", "Sb", "Sb", "Al", "Al", "Al", "Al", "Al", "Sb", "Sb", "Sb", "Sb", "Sb", "Al", "Al", "Al", "Al", "Al", "Sb", "Sb", "Sb", "Sb", "Sb", "Al", "Al", "Al", "Al", "Al", "Sb", "Sb", "Sb", "Sb", "Sb", "Al", "Al", "Al", "Al", "Ti", "Al", "Sb", "Sb", "Sb", "Sb", "Sb", "Sb", "Ti", "Ti", "Ti", "Ti", "Ti", "Ti", "Ti", "Ti", "Ti", "Ti", "Ti", "Ti", "C", "C", "C", "C", "C", "C", "C", "C", "C", "C", "C", "C", "Ti", "Ti", "Ti", "Ti", "Ti", "Ti", "Ti", "Ti", "Ti", "Ti", "Ti", "Ti", "Al", "Al", "Al", "Al", "Al", "Al", "Al", "Al", "Al", "Al", "Al", "Al", "Ti", "Ti", "Ti", "Ti", "Ti", "Ti", "Ti", "Ti", "Ti", "Ti", "Ti", "Ti", "C", "C", "C", "C", "C", "C", "C", "C", "C", "C", "C", "C", "Ti", "Ti", "Ti", "Ti", "Ti", "Ti", "Ti", "Ti", "Ti", "Ti", "Ti", "Ti", "Al", "Al", "Al", "Al", "Al", "Al", "Al", "Al", "Al", "Al", "Al", "Al", "Ti", "Ti", "Ti", "Ti", "Ti", "Ti", "Ti", "Ti", "Ti", "Ti", "Ti", "Ti", "C", "C", "C", "C", "C", "C", "C", "C", "C", "C", "C", "C", "Ti", "Ti", "Ti", "Ti", "Ti", "Ti", "Ti", "Ti", "Ti", "Ti", "Ti", "Ti", "Al", "Al", "Al", "Al", "Al", "Al", "Al", "Al", "Al", "Al", "Al", "Al"], "cartesian_positions_angstrom": [[-3.524, 5.133, -17.513], [-1.342, 7.317, -17.506], [-6.475, 5.887, -17.488], [-4.28, 8.078, -17.481], [-0.623, 4.407, -17.45], [-2.812, 2.222, -17.444], [0.106, 1.478, -17.386], [-7.205, 8.794, -17.386], [2.292, 3.667, -17.38], [-9.394, 6.601, -17.37], [-10.116, 9.501, -17.339], [-7.928, 11.689, -17.334], [-5.229, 4.645, -16.416], [-3.029, 6.831, -16.389], [-2.333, 3.941, -16.328], [-0.15, 6.115, -16.322], [-5.96, 7.57, -16.301], [-3.77, 9.747, -16.271], [0.576, 3.199, -16.25], [2.76, 5.384, -16.243], [-8.889, 8.266, -16.19], [-6.702, 10.457, -16.176], [-11.814, 9.017, -16.167], [-9.622, 11.199, -16.165], [-4.714, 6.331, -15.296], [-2.53, 8.502, -15.237], [-1.138, 2.735, -15.17], [1.046, 4.914, -15.137], [-4.028, 3.468, -15.132], [-1.848, 5.628, -15.124], [-7.605, 7.048, -15.089], [-8.4, 9.935, -15.039], [-5.431, 9.224, -15.049], [1.763, 2.002, -15.018], [-10.606, 7.779, -15.012], [3.949, 4.189, -15.007], [-5.543, 5.08, -13.0], [-3.996, 7.628, -12.907], [-0.034, 6.078, -12.805], [-7.027, 8.683, -12.777], [-0.094, 1.812, -12.765], [-9.07, 6.636, -12.759], [-2.317, 3.65, -12.771], [-10.342, 9.386, -12.726], [-8.25, 11.428, -12.689], [2.118, 3.967, -12.7], [-2.094, 6.699, -11.115], [-6.426, 11.117, -10.672], [-2.305, 4.283, -10.094], [-6.599, 8.539, -10.041], [2.184, 3.833, -10.032], [-10.843, 9.364, -9.991], [-6.536, 4.696, -9.936], [-0.023, 4.306, -8.626], [-0.032, 0.068, -8.588], [-4.365, 8.706, -8.495], [-8.729, 8.799, -8.452], [-4.416, 4.335, -8.44], [-0.032, 2.197, -6.963], [-8.77, 6.56, -6.967], [-8.69, 11.008, -6.953], [-0.002, 6.473, -6.988], [-4.355, 6.54, -6.926], [-6.555, 10.925, -5.408], [-2.185, 6.555, -5.408], [-6.555, 6.555, -5.408], [2.185, 2.185, -5.408], [-2.185, 2.185, -5.408], [-10.925, 8.74, -3.863], [-6.555, 4.37, -3.863], [-6.555, 8.74, -3.863], [2.185, 4.37, -3.863], [-2.185, 4.37, -3.863], [-4.37, 8.74, -2.318], [0.0, 4.37, -2.318], [-4.37, 4.37, -2.318], [-8.74, 8.74, -2.318], [-8.74, 13.11, -2.318], [-8.74, 6.555, -0.772], [0.0, 6.555, -0.772], [-4.37, 6.555, -0.772], [-8.74, 10.925, -0.772], [0.0, 2.185, -0.772], [-2.185, 6.555, 0.772], [2.185, 2.185, 0.772], [-2.185, 2.185, 0.772], [-6.555, 6.555, 0.772], [-6.555, 10.925, 0.772], [-6.555, 4.37, 2.318], [2.185, 4.37, 2.318], [-2.185, 4.37, 2.318], [-6.555, 8.74, 2.318], [-10.925, 8.74, 2.318], [0.0, 4.37, 3.863], [-8.74, 8.74, 3.863], [-8.74, 13.11, 3.863], [-4.37, 4.37, 3.863], [-4.37, 8.74, 3.863], [0.0, 6.555, 5.408], [-8.74, 10.925, 5.408], [0.0, 2.185, 5.408], [-4.37, 6.555, 5.408], [-8.74, 6.555, 5.408], [2.194, 2.141, 6.876], [-6.557, 6.49, 6.912], [-6.56, 10.962, 6.9], [-2.196, 2.256, 6.999], [-2.193, 6.521, 7.079], [-6.688, 8.737, 8.338], [2.297, 4.308, 8.367], [-10.858, 8.752, 8.461], [-6.394, 4.424, 8.593], [-2.298, 4.339, 8.767], [-4.474, 8.947, 9.666], [0.151, 4.226, 9.912], [-13.034, 8.676, 9.942], [-8.722, 8.744, 10.04], [-6.51, 4.769, 11.403], [-3.627, 4.346, 11.505], [-8.978, 6.552, 11.501], [0.278, 2.076, 11.551], [1.513, 5.945, 11.601], [-8.49, 10.914, 11.583], [-4.78, 7.137, 11.617], [-1.589, 6.415, 11.649], [-6.366, 11.389, 13.831], [-8.57, 9.216, 13.852], [0.896, 4.15, 13.876], [0.16, 7.087, 13.898], [-11.477, 10.005, 13.887], [-4.919, 5.544, 13.911], [-2.737, 7.761, 13.933], [-9.298, 12.163, 13.906], [-5.583, 8.496, 13.934], [-7.765, 6.282, 13.938], [-2.023, 4.868, 13.958], [-1.31, 1.957, 13.952], [-6.87, 9.723, 14.972], [-11.96, 8.271, 14.969], [-9.762, 10.457, 15.004], [-9.043, 7.523, 15.012], [-0.307, 5.356, 15.051], [2.583, 4.63, 15.04], [-6.106, 6.814, 15.071], [-3.223, 6.066, 15.084], [0.423, 2.439, 15.064], [-3.943, 8.992, 15.079], [-2.51, 3.167, 15.084], [-5.417, 3.886, 15.105], [-10.27, 8.754, 16.149], [-8.072, 10.947, 16.165], [-7.357, 8.045, 16.18], [-5.185, 10.225, 16.191], [2.124, 2.927, 16.192], [-0.066, 0.733, 16.193], [-0.792, 3.655, 16.22], [1.376, 5.837, 16.228], [-1.522, 6.563, 16.243], [-6.624, 5.119, 16.24], [-4.434, 7.296, 16.243], [-3.718, 4.377, 16.25], [-5.677, 8.535, 18.486], [-2.752, 7.794, 18.507], [-7.861, 6.355, 18.485], [-4.936, 5.614, 18.508], [-2.018, 4.877, 18.505], [0.896, 4.146, 18.489], [-9.299, 12.161, 18.473], [0.163, 7.059, 18.507], [-1.289, 1.961, 18.489], [-11.484, 9.972, 18.47], [-8.582, 9.259, 18.463], [-6.397, 11.447, 18.466], [-4.448, 7.304, 20.774], [-1.533, 6.572, 20.778], [-6.633, 5.118, 20.774], [-3.718, 4.387, 20.777], [-0.803, 3.657, 20.773], [2.112, 2.928, 20.766], [-8.086, 10.942, 20.764], [1.382, 5.842, 20.773], [-0.073, 0.744, 20.766], [-10.271, 8.758, 20.764], [-7.361, 8.032, 20.768], [-5.176, 10.217, 20.767], [-6.142, 6.813, 21.926], [-3.228, 6.083, 21.93], [-3.957, 8.998, 21.926], [-5.413, 3.898, 21.93], [-2.498, 3.167, 21.928], [0.417, 2.438, 21.922], [-9.78, 10.451, 21.918], [-0.313, 5.352, 21.928], [2.602, 4.623, 21.922], [-11.966, 8.266, 21.918], [-9.054, 7.54, 21.921], [-6.869, 9.725, 21.921], [-5.653, 8.507, 23.081], [-2.74, 7.778, 23.084], [-7.838, 6.322, 23.081], [-4.925, 5.593, 23.084], [-2.01, 4.863, 23.084], [0.906, 4.133, 23.08], [-9.292, 12.146, 23.076], [0.175, 7.048, 23.084], [-1.28, 1.948, 23.08], [-11.477, 9.96, 23.077], [-8.565, 9.234, 23.078], [-6.38, 11.419, 23.078], [-4.431, 7.282, 25.367], [-1.519, 6.555, 25.368], [-6.616, 5.097, 25.367], [-3.704, 4.37, 25.368], [-0.792, 3.644, 25.364], [2.122, 2.916, 25.36], [-8.074, 10.927, 25.36], [1.393, 5.829, 25.364], [-0.064, 0.731, 25.36], [-10.259, 8.742, 25.36], [-7.344, 8.011, 25.363], [-5.159, 10.196, 25.363], [-5.649, 8.494, 27.646], [-2.737, 7.767, 27.654], [-7.834, 6.309, 27.646], [-4.922, 5.582, 27.654], [-2.014, 4.858, 27.653], [0.897, 4.134, 27.645], [-9.299, 12.146, 27.639], [0.171, 7.043, 27.653], [-1.288, 1.949, 27.645], [-11.484, 9.96, 27.639], [-8.566, 9.228, 27.639], [-6.381, 11.412, 27.639], [-6.139, 6.799, 28.802], [-3.228, 6.073, 28.81], [-3.954, 8.984, 28.802], [-5.414, 3.887, 28.81], [-2.505, 3.164, 28.805], [0.407, 2.439, 28.794], [-9.787, 10.449, 28.788], [-0.32, 5.349, 28.805], [2.592, 4.624, 28.794], [-11.972, 8.264, 28.787], [-9.054, 7.53, 28.79], [-6.869, 9.715, 28.79], [-4.445, 7.29, 29.964], [-1.535, 6.564, 29.97], [-6.63, 5.105, 29.964], [-3.72, 4.379, 29.969], [-0.811, 3.657, 29.959], [2.102, 2.93, 29.947], [-8.09, 10.938, 29.942], [1.374, 5.842, 29.96], [-0.083, 0.746, 29.946], [-10.275, 8.753, 29.941], [-7.357, 8.019, 29.948], [-5.172, 10.204, 29.948], [-5.657, 8.503, 32.236], [-2.752, 7.78, 32.272], [-7.84, 6.319, 32.238], [-4.938, 5.592, 32.272], [-2.045, 4.881, 32.282], [0.852, 4.174, 32.244], [-9.322, 12.179, 32.2], [0.14, 7.07, 32.279], [-1.326, 1.991, 32.246], [-11.509, 9.988, 32.202], [-8.569, 9.234, 32.199], [-6.383, 11.423, 32.199]]}, "structure_relaxed_in_r2scan": {"lattice_angstrom": [[4.37, 4.37, 0.0], [-13.11, 8.74, 0.0], [-4.565, 5.85, 51.937]], "species": ["Ti", "Ti", "Ti", "Ti", "Ti", "Ti", "Ti", "Ti", "Ti", "Ti", "Ti", "Ti", "C", "C", "C", "C", "C", "C", "C", "C", "C", "C", "C", "C", "Ti", "Ti", "Ti", "Ti", "Ti", "Ti", "Ti", "Ti", "Ti", "Ti", "Ti", "Ti", "Sb", "Sb", "Sb", "Al", "Sb", "Sb", "Al", "Al", "Sb", "Al", "Al", "Al", "Sb", "Sb", "Sb", "Sb", "Sb", "Al", "Al", "Al", "Al", "Al", "Sb", "Sb", "Sb", "Sb", "Sb", "Al", "Al", "Al", "Al", "Al", "Sb", "Sb", "Sb", "Sb", "Sb", "Al", "Al", "Al", "Al", "Al", "Sb", "Sb", "Sb", "Sb", "Sb", "Al", "Al", "Al", "Al", "Al", "Sb", "Sb", "Sb", "Sb", "Sb", "Al", "Al", "Al", "Al", "Al", "Sb", "Sb", "Sb", "Sb", "Sb", "Al", "Al", "Al", "Al", "Al", "Sb", "Sb", "Sb", "Sb", "Sb", "Al", "Al", "Al", "Al", "Ti", "Al", "Sb", "Sb", "Sb", "Sb", "Sb", "Sb", "Ti", "Ti", "Ti", "Ti", "Ti", "Ti", "Ti", "Ti", "Ti", "Ti", "Ti", "Ti", "C", "C", "C", "C", "C", "C", "C", "C", "C", "C", "C", "C", "Ti", "Ti", "Ti", "Ti", "Ti", "Ti", "Ti", "Ti", "Ti", "Ti", "Ti", "Ti", "Al", "Al", "Al", "Al", "Al", "Al", "Al", "Al", "Al", "Al", "Al", "Al", "Ti", "Ti", "Ti", "Ti", "Ti", "Ti", "Ti", "Ti", "Ti", "Ti", "Ti", "Ti", "C", "C", "C", "C", "C", "C", "C", "C", "C", "C", "C", "C", "Ti", "Ti", "Ti", "Ti", "Ti", "Ti", "Ti", "Ti", "Ti", "Ti", "Ti", "Ti", "Al", "Al", "Al", "Al", "Al", "Al", "Al", "Al", "Al", "Al", "Al", "Al", "Ti", "Ti", "Ti", "Ti", "Ti", "Ti", "Ti", "Ti", "Ti", "Ti", "Ti", "Ti", "C", "C", "C", "C", "C", "C", "C", "C", "C", "C", "C", "C", "Ti", "Ti", "Ti", "Ti", "Ti", "Ti", "Ti", "Ti", "Ti", "Ti", "Ti", "Ti", "Al", "Al", "Al", "Al", "Al", "Al", "Al", "Al", "Al", "Al", "Al", "Al"], "cartesian_positions_angstrom": [[-3.491, 5.074, -17.536], [-1.315, 7.252, -17.521], [-6.443, 5.822, -17.505], [-4.244, 8.022, -17.494], [-0.585, 4.34, -17.46], [-2.782, 2.149, -17.461], [0.13, 1.42, -17.398], [-7.174, 8.736, -17.411], [2.322, 3.603, -17.396], [-9.369, 6.532, -17.394], [-10.09, 9.446, -17.356], [-7.903, 11.632, -17.349], [-5.191, 4.58, -16.436], [-3.004, 6.779, -16.394], [-2.303, 3.877, -16.352], [-0.121, 6.044, -16.332], [-5.926, 7.514, -16.324], [-3.737, 9.686, -16.282], [0.607, 3.13, -16.251], [2.787, 5.316, -16.255], [-8.865, 8.199, -16.216], [-6.678, 10.399, -16.192], [-11.786, 8.961, -16.18], [-9.586, 11.132, -16.172], [-4.697, 6.266, -15.318], [-2.482, 8.458, -15.24], [-1.118, 2.667, -15.172], [1.086, 4.836, -15.136], [-3.992, 3.392, -15.199], [-1.829, 5.566, -15.181], [-7.582, 7.003, -15.147], [-8.377, 9.872, -15.067], [-5.406, 9.168, -15.092], [1.8, 1.927, -15.046], [-10.582, 7.72, -15.043], [3.983, 4.132, -15.031], [-5.211, 4.871, -13.009], [-3.945, 7.583, -12.969], [-0.099, 5.979, -12.866], [-6.834, 8.563, -12.761], [-0.02, 1.85, -12.783], [-9.01, 6.65, -12.829], [-2.318, 3.692, -12.819], [-10.453, 9.297, -12.704], [-8.327, 11.317, -12.728], [2.245, 4.063, -12.711], [-2.096, 6.773, -11.058], [-6.412, 11.102, -10.764], [-2.328, 4.303, -10.131], [-6.552, 8.565, -10.029], [2.177, 3.964, -10.061], [-10.83, 9.254, -9.964], [-6.561, 4.762, -9.905], [-0.034, 4.336, -8.64], [-0.039, 0.07, -8.581], [-4.318, 8.687, -8.44], [-8.701, 8.793, -8.443], [-4.441, 4.332, -8.437], [-0.025, 2.217, -6.973], [-8.767, 6.561, -6.949], [-8.7, 11.008, -6.95], [-0.006, 6.48, -6.976], [-4.359, 6.517, -6.905], [-6.555, 10.925, -5.408], [-2.185, 6.555, -5.408], [-6.555, 6.555, -5.408], [2.185, 2.185, -5.408], [-2.185, 2.185, -5.408], [-10.925, 8.74, -3.863], [-6.555, 4.37, -3.863], [-6.555, 8.74, -3.863], [2.185, 4.37, -3.863], [-2.185, 4.37, -3.863], [-4.37, 8.74, -2.318], [0.0, 4.37, -2.318], [-4.37, 4.37, -2.318], [-8.74, 8.74, -2.318], [-8.74, 13.11, -2.318], [-8.74, 6.555, -0.772], [0.0, 6.555, -0.772], [-4.37, 6.555, -0.772], [-8.74, 10.925, -0.772], [0.0, 2.185, -0.772], [-2.185, 6.555, 0.772], [2.185, 2.185, 0.772], [-2.185, 2.185, 0.772], [-6.555, 6.555, 0.772], [-6.555, 10.925, 0.772], [-6.555, 4.37, 2.318], [2.185, 4.37, 2.318], [-2.185, 4.37, 2.318], [-6.555, 8.74, 2.318], [-10.925, 8.74, 2.318], [0.0, 4.37, 3.863], [-8.74, 8.74, 3.863], [-8.74, 13.11, 3.863], [-4.37, 4.37, 3.863], [-4.37, 8.74, 3.863], [0.0, 6.555, 5.408], [-8.74, 10.925, 5.408], [0.0, 2.185, 5.408], [-4.37, 6.555, 5.408], [-8.74, 6.555, 5.408], [2.197, 2.158, 6.889], [-6.557, 6.491, 6.913], [-6.558, 10.973, 6.904], [-2.193, 2.256, 7.002], [-2.199, 6.554, 7.075], [-6.649, 8.745, 8.332], [2.306, 4.319, 8.39], [-10.871, 8.764, 8.478], [-6.334, 4.436, 8.578], [-2.288, 4.352, 8.777], [-4.416, 8.932, 9.646], [0.15, 4.299, 9.939], [-13.024, 8.698, 10.023], [-8.698, 8.765, 10.026], [-6.607, 4.815, 11.45], [-3.631, 4.346, 11.444], [-8.965, 6.584, 11.516], [0.357, 2.176, 11.592], [1.551, 5.914, 11.646], [-8.377, 10.898, 11.585], [-4.829, 7.14, 11.594], [-1.596, 6.486, 11.636], [-6.372, 11.396, 13.816], [-8.589, 9.189, 13.832], [0.899, 4.12, 13.86], [0.169, 7.073, 13.886], [-11.455, 9.96, 13.862], [-4.931, 5.517, 13.89], [-2.744, 7.766, 13.907], [-9.299, 12.152, 13.866], [-5.603, 8.469, 13.902], [-7.762, 6.25, 13.928], [-2.014, 4.849, 13.903], [-1.295, 1.946, 13.931], [-6.874, 9.711, 14.939], [-11.967, 8.249, 14.952], [-9.763, 10.437, 14.982], [-9.044, 7.507, 14.993], [-0.302, 5.338, 15.014], [2.591, 4.612, 15.012], [-6.106, 6.792, 15.052], [-3.215, 6.044, 15.044], [0.437, 2.415, 15.034], [-3.958, 8.968, 15.064], [-2.499, 3.147, 15.047], [-5.415, 3.873, 15.074], [-10.269, 8.73, 16.141], [-8.075, 10.925, 16.133], [-7.354, 8.024, 16.154], [-5.189, 10.205, 16.163], [2.128, 2.906, 16.168], [-0.058, 0.713, 16.17], [-0.789, 3.64, 16.184], [1.379, 5.819, 16.186], [-1.522, 6.544, 16.2], [-6.62, 5.098, 16.225], [-4.428, 7.262, 16.206], [-3.71, 4.359, 16.217], [-5.682, 8.518, 18.456], [-2.757, 7.785, 18.479], [-7.875, 6.345, 18.459], [-4.947, 5.599, 18.482], [-2.033, 4.868, 18.475], [0.886, 4.138, 18.459], [-9.311, 12.148, 18.45], [0.15, 7.056, 18.475], [-1.307, 1.956, 18.459], [-11.499, 9.973, 18.449], [-8.592, 9.256, 18.439], [-6.42, 11.434, 18.444], [-4.438, 7.282, 20.751], [-1.526, 6.554, 20.756], [-6.625, 5.098, 20.75], [-3.711, 4.368, 20.754], [-0.798, 3.64, 20.75], [2.117, 2.91, 20.743], [-8.081, 10.923, 20.742], [1.387, 5.826, 20.75], [-0.068, 0.726, 20.743], [-10.264, 8.74, 20.741], [-7.352, 8.011, 20.746], [-5.168, 10.195, 20.745], [-6.136, 6.794, 21.901], [-3.222, 6.065, 21.905], [-3.951, 8.98, 21.901], [-5.407, 3.881, 21.905], [-2.492, 3.15, 21.904], [0.422, 2.422, 21.896], [-9.776, 10.434, 21.894], [-0.307, 5.335, 21.903], [2.607, 4.607, 21.896], [-11.96, 8.249, 21.893], [-9.048, 7.522, 21.894], [-6.863, 9.707, 21.896], [-5.646, 8.491, 23.051], [-2.732, 7.762, 23.055], [-7.832, 6.306, 23.051], [-4.918, 5.577, 23.055], [-2.003, 4.847, 23.056], [0.912, 4.117, 23.05], [-9.285, 12.13, 23.046], [0.182, 7.032, 23.056], [-1.273, 1.932, 23.05], [-11.471, 9.945, 23.047], [-8.559, 9.218, 23.047], [-6.373, 11.404, 23.046], [-4.404, 7.252, 25.343], [-1.492, 6.525, 25.345], [-6.588, 5.067, 25.344], [-3.677, 4.34, 25.344], [-0.764, 3.613, 25.341], [2.149, 2.886, 25.335], [-8.047, 10.897, 25.334], [1.42, 5.799, 25.34], [-0.036, 0.7, 25.336], [-10.232, 8.711, 25.334], [-7.318, 7.981, 25.338], [-5.132, 10.166, 25.338], [-5.641, 8.486, 27.627], [-2.729, 7.758, 27.636], [-7.826, 6.301, 27.627], [-4.914, 5.574, 27.636], [-2.005, 4.849, 27.635], [0.906, 4.125, 27.627], [-9.29, 12.136, 27.62], [0.18, 7.035, 27.635], [-1.28, 1.939, 27.628], [-11.475, 9.951, 27.62], [-8.557, 9.219, 27.62], [-6.372, 11.403, 27.62], [-6.132, 6.79, 28.783], [-3.22, 6.064, 28.792], [-3.946, 8.975, 28.783], [-5.406, 3.878, 28.792], [-2.496, 3.154, 28.787], [0.416, 2.429, 28.775], [-9.778, 10.44, 28.769], [-0.311, 5.339, 28.787], [2.601, 4.614, 28.776], [-11.964, 8.254, 28.767], [-9.046, 7.522, 28.771], [-6.862, 9.707, 28.772], [-4.439, 7.281, 29.938], [-1.526, 6.552, 29.946], [-6.623, 5.095, 29.94], [-3.712, 4.369, 29.944], [-0.801, 3.644, 29.936], [2.113, 2.918, 29.923], [-8.081, 10.928, 29.921], [1.384, 5.83, 29.937], [-0.072, 0.732, 29.922], [-10.266, 8.742, 29.918], [-7.351, 8.01, 29.924], [-5.165, 10.195, 29.923], [-5.662, 8.502, 32.216], [-2.762, 7.78, 32.25], [-7.84, 6.313, 32.217], [-4.943, 5.597, 32.251], [-2.052, 4.883, 32.261], [0.841, 4.174, 32.222], [-9.32, 12.182, 32.181], [0.128, 7.082, 32.258], [-1.33, 1.98, 32.224], [-11.511, 9.978, 32.181], [-8.573, 9.234, 32.178], [-6.381, 11.422, 32.175]]}}, {"contact_face": "(0001)", "contact_strains_percent": [4.9, -3.5], "area_angstrom2": 114.6, "formula": "C56Al85Sb51Ti112", "electron_barrier_eV": 0.98, "hole_barrier_eV": 0.59, "interface_energy_J_per_m2": 0.99, "rough_electron_barriers_at_the_semiconductors_upper_and_lower_faces_from_the_field_in_its_middle_eV": [1.22, 0.74], "k_mesh": [4, 2, 1], "largest_force_eV_per_angstrom": 0.032, "relaxation_settled": true, "thickest_mixed_layer_angstrom": 0.0, "contact_atoms": 210, "contact_atoms_over_3.6_angstrom_from_the_semiconductors": 170, "structure_from_the_learned_potential": {"lattice_angstrom": [[4.37, 4.37, 0.0], [-13.11, 13.11, 0.0], [2.383, -2.622, 48.87]], "species": ["Ti", "Ti", "Ti", "Ti", "Ti", "Ti", "Ti", "Ti", "Ti", "Ti", "Ti", "Ti", "Ti", "Ti", "C", "C", "C", "C", "C", "C", "C", "C", "C", "C", "C", "C", "C", "C", "Ti", "Ti", "Ti", "Ti", "Ti", "Ti", "Ti", "Ti", "Ti", "Ti", "Ti", "Ti", "Ti", "Ti", "Sb", "Sb", "Sb", "Sb", "Sb", "Sb", "Sb", "Sb", "Al", "Al", "Al", "Al", "Al", "Al", "Sb", "Sb", "Sb", "Sb", "Sb", "Sb", "Al", "Al", "Al", "Al", "Al", "Al", "Sb", "Sb", "Sb", "Sb", "Sb", "Sb", "Al", "Al", "Al", "Al", "Al", "Al", "Sb", "Sb", "Sb", "Sb", "Sb", "Sb", "Al", "Al", "Al", "Al", "Al", "Al", "Sb", "Sb", "Sb", "Sb", "Sb", "Sb", "Al", "Al", "Al", "Al", "Al", "Al", "Sb", "Sb", "Sb", "Sb", "Sb", "Sb", "Al", "Al", "Al", "Al", "Al", "Al", "Sb", "Sb", "Sb", "Sb", "Sb", "Sb", "Al", "Al", "Al", "Al", "Sb", "Al", "Sb", "Al", "Sb", "Al", "Sb", "Sb", "Sb", "Sb", "Ti", "Ti", "Ti", "Ti", "Ti", "Ti", "Ti", "Ti", "Ti", "Ti", "Ti", "Ti", "Ti", "Ti", "C", "C", "C", "C", "C", "C", "C", "C", "C", "C", "C", "C", "C", "C", "Ti", "Ti", "Ti", "Ti", "Ti", "Ti", "Ti", "Ti", "Ti", "Ti", "Ti", "Ti", "Ti", "Ti", "Al", "Al", "Al", "Al", "Al", "Al", "Al", "Al", "Al", "Al", "Al", "Al", "Al", "Al", "Ti", "Ti", "Ti", "Ti", "Ti", "Ti", "Ti", "Ti", "Ti", "Ti", "Ti", "Ti", "Ti", "Ti", "C", "C", "C", "C", "C", "C", "C", "C", "C", "C", "C", "C", "C", "C", "Ti", "Ti", "Ti", "Ti", "Ti", "Ti", "Ti", "Ti", "Ti", "Ti", "Ti", "Ti", "Ti", "Ti", "Al", "Al", "Al", "Al", "Al", "Al", "Al", "Al", "Al", "Al", "Al", "Al", "Al", "Al", "Ti", "Ti", "Ti", "Ti", "Ti", "Ti", "Ti", "Ti", "Ti", "Ti", "Ti", "Ti", "Ti", "Ti", "C", "C", "C", "C", "C", "C", "C", "C", "C", "C", "C", "C", "C", "C", "Ti", "Ti", "Ti", "Ti", "Ti", "Ti", "Ti", "Ti", "Ti", "Ti", "Ti", "Ti", "Ti", "Ti", "Al", "Al", "Al", "Al", "Al", "Al", "Al", "Al", "Al", "Al", "Al", "Al", "Al", "Al"], "cartesian_positions_angstrom": [[0.951, 6.588, -14.803], [-4.035, 5.346, -14.805], [-2.487, 10.656, -14.804], [-4.653, 8.483, -14.798], [-1.222, 4.422, -14.79], [-1.854, 7.537, -14.794], [-7.484, 9.415, -14.766], [-0.585, 1.283, -14.759], [1.57, 3.451, -14.756], [-5.286, 11.605, -14.764], [-8.712, 15.628, -14.73], [-8.095, 12.518, -14.73], [-10.914, 13.464, -14.724], [-10.267, 10.357, -14.728], [-5.164, 6.705, -13.688], [-1.729, 2.656, -13.67], [-5.786, 9.842, -13.664], [3.254, 3.872, -13.64], [-2.364, 5.782, -13.648], [-0.187, 7.954, -13.648], [-6.403, 12.962, -13.614], [-3.617, 12.004, -13.617], [0.431, 4.832, -13.611], [-2.992, 8.894, -13.617], [-9.231, 13.874, -13.57], [-11.415, 11.704, -13.556], [-8.594, 10.749, -13.547], [1.046, 1.704, -13.534], [2.127, 5.257, -12.576], [-6.288, 8.056, -12.582], [-2.866, 3.98, -12.572], [-1.321, 9.343, -12.532], [-3.496, 7.101, -12.527], [-7.536, 14.289, -12.48], [-9.74, 12.141, -12.475], [-0.693, 6.23, -12.487], [-6.887, 11.168, -12.474], [-4.118, 10.247, -12.486], [-10.386, 15.246, -12.458], [-0.101, 3.113, -12.462], [-12.586, 13.024, -12.437], [-4.73, 13.362, -12.439], [1.331, 6.545, -10.303], [-2.285, 10.962, -10.268], [-10.828, 13.315, -10.141], [-6.543, 13.059, -10.139], [2.251, 3.672, -10.116], [-6.554, 9.586, -10.11], [-2.117, 7.983, -10.066], [-1.99, 4.973, -10.044], [-4.347, 8.804, -8.579], [-8.706, 8.808, -8.547], [-13.049, 13.051, -8.584], [-4.303, 4.289, -8.496], [-8.686, 13.125, -8.505], [0.116, 4.338, -8.449], [-8.762, 10.955, -6.963], [-8.705, 15.298, -6.971], [-4.408, 6.572, -6.999], [-4.348, 10.974, -6.974], [-0.032, 2.109, -6.989], [0.023, 6.52, -6.867], [-2.185, 10.925, -5.408], [-6.555, 10.925, -5.408], [2.185, 6.555, -5.408], [-2.185, 6.555, -5.408], [-6.555, 15.295, -5.408], [2.185, 2.185, -5.408], [-6.555, 8.74, -3.863], [-6.555, 13.11, -3.863], [-2.185, 4.37, -3.863], [-2.185, 8.74, -3.863], [-10.925, 13.11, -3.863], [2.185, 4.37, -3.863], [0.0, 8.74, -2.318], [-4.37, 8.74, -2.318], [-8.74, 17.48, -2.318], [0.0, 4.37, -2.318], [-4.37, 13.11, -2.318], [-8.74, 13.11, -2.318], [-4.37, 6.555, -0.772], [-4.37, 10.925, -0.772], [0.0, 2.185, -0.772], [0.0, 6.555, -0.772], [-8.74, 10.925, -0.772], [-8.74, 15.295, -0.772], [2.185, 6.555, 0.772], [-2.185, 6.555, 0.772], [-6.555, 15.295, 0.772], [2.185, 2.185, 0.772], [-2.185, 10.925, 0.772], [-6.555, 10.925, 0.772], [-2.185, 4.37, 2.318], [-2.185, 8.74, 2.318], [-10.925, 13.11, 2.318], [2.185, 4.37, 2.318], [-6.555, 8.74, 2.318], [-6.555, 13.11, 2.318], [-8.74, 17.48, 3.863], [0.0, 4.37, 3.863], [-4.37, 13.11, 3.863], [-8.74, 13.11, 3.863], [0.0, 8.74, 3.863], [-4.37, 8.74, 3.863], [0.0, 2.185, 5.408], [0.0, 6.555, 5.408], [-8.74, 10.925, 5.408], [-8.74, 15.295, 5.408], [-4.37, 6.555, 5.408], [-4.37, 10.925, 5.408], [-6.56, 15.318, 6.933], [2.202, 2.201, 6.975], [-2.181, 10.807, 6.949], [-6.546, 10.931, 6.998], [2.179, 6.57, 6.974], [-2.205, 6.681, 6.952], [-11.256, 13.093, 8.402], [-1.769, 8.736, 8.546], [-2.5, 4.424, 8.43], [-6.597, 8.67, 8.432], [-6.412, 13.143, 8.544], [2.446, 4.439, 8.584], [-0.072, 4.569, 9.36], [-8.855, 12.83, 9.456], [-4.18, 8.693, 9.483], [-6.81, 8.415, 11.14], [-0.341, 6.588, 11.185], [-2.74, 4.304, 11.185], [-4.287, 10.713, 11.26], [-6.078, 13.014, 11.289], [-8.473, 10.786, 11.296], [2.314, 5.01, 11.317], [-4.457, 6.687, 11.286], [-0.11, 2.802, 11.39], [-9.493, 14.537, 11.451], [-11.605, 12.134, 11.494], [-2.346, 10.836, 13.471], [-4.556, 8.629, 13.494], [-1.736, 7.572, 13.52], [-7.991, 12.662, 13.578], [-1.081, 4.513, 13.559], [1.138, 6.673, 13.569], [-10.197, 10.455, 13.601], [1.697, 3.501, 13.624], [-3.872, 5.442, 13.586], [-7.364, 9.577, 13.621], [-0.481, 1.291, 13.654], [-5.173, 11.75, 13.65], [-10.805, 13.545, 13.735], [-8.615, 15.748, 13.765], [-1.223, 9.389, 14.601], [-6.201, 8.179, 14.682], [-3.404, 7.225, 14.679], [-0.578, 6.288, 14.708], [-4.008, 10.373, 14.713], [-2.757, 4.079, 14.723], [-6.844, 11.299, 14.738], [-9.02, 9.12, 14.746], [-9.652, 12.203, 14.779], [2.204, 5.305, 14.775], [0.02, 3.129, 14.783], [-7.471, 14.388, 14.795], [-10.295, 15.312, 14.865], [-12.468, 13.125, 14.884], [-2.878, 8.988, 15.791], [-5.08, 6.798, 15.808], [-0.09, 8.055, 15.824], [-2.266, 5.867, 15.846], [-5.681, 9.924, 15.856], [0.519, 4.92, 15.881], [-3.486, 12.116, 15.859], [-1.662, 2.728, 15.889], [-8.506, 10.861, 15.905], [-6.321, 13.04, 15.908], [-9.134, 13.947, 15.964], [1.136, 1.792, 15.971], [3.317, 3.975, 15.973], [-11.31, 11.764, 15.975], [1.022, 6.685, 18.151], [-1.158, 4.497, 18.153], [-3.958, 5.435, 18.123], [-2.376, 10.724, 18.121], [-1.767, 7.633, 18.122], [-4.559, 8.544, 18.119], [-7.367, 9.483, 18.154], [-10.176, 10.394, 18.188], [-5.182, 11.664, 18.154], [-7.995, 12.584, 18.186], [-10.819, 13.524, 18.211], [-0.546, 1.376, 18.198], [-8.638, 15.702, 18.211], [1.637, 3.562, 18.196], [-0.088, 8.042, 20.425], [-2.273, 5.857, 20.423], [-5.078, 6.79, 20.419], [-3.514, 12.093, 20.428], [-2.893, 8.976, 20.42], [-5.699, 9.908, 20.428], [-8.509, 10.84, 20.446], [-11.322, 11.775, 20.452], [-6.324, 13.025, 20.446], [-9.137, 13.96, 20.455], [1.159, 1.792, 20.451], [-1.652, 2.734, 20.441], [3.344, 3.977, 20.45], [0.533, 4.919, 20.442], [-2.787, 4.094, 21.57], [-0.602, 6.279, 21.57], [-3.407, 7.213, 21.561], [-6.211, 8.144, 21.566], [-1.222, 9.398, 21.562], [-4.026, 10.33, 21.566], [-6.834, 11.261, 21.58], [-9.647, 12.196, 21.592], [-9.019, 9.076, 21.58], [-7.462, 14.381, 21.591], [-10.276, 15.322, 21.591], [0.021, 3.153, 21.584], [-12.461, 13.136, 21.59], [2.207, 5.338, 21.584], [1.07, 6.7, 22.718], [-1.115, 4.515, 22.718], [-3.92, 5.451, 22.71], [-2.354, 10.752, 22.71], [-1.736, 7.635, 22.71], [-4.539, 8.566, 22.71], [-7.344, 9.496, 22.72], [-10.156, 10.431, 22.73], [-5.159, 11.682, 22.72], [-7.971, 12.616, 22.73], [-10.786, 13.555, 22.732], [-0.49, 1.388, 22.727], [-8.601, 15.741, 22.732], [1.696, 3.573, 22.727], [-0.058, 8.074, 24.991], [-2.243, 5.889, 24.991], [-5.05, 6.823, 24.992], [-3.485, 12.123, 24.997], [-2.865, 9.008, 24.992], [-5.67, 9.938, 24.997], [-8.477, 10.869, 25.002], [-11.288, 11.806, 25.003], [-6.292, 13.054, 25.002], [-9.103, 13.991, 25.003], [1.195, 1.821, 24.999], [-1.618, 2.764, 24.994], [3.38, 4.006, 25.0], [0.567, 4.949, 24.994], [1.07, 6.698, 27.264], [-1.116, 4.513, 27.263], [-3.926, 5.452, 27.266], [-2.365, 10.758, 27.272], [-1.741, 7.637, 27.266], [-4.55, 8.573, 27.272], [-7.358, 9.506, 27.276], [-10.165, 10.438, 27.276], [-5.172, 11.691, 27.276], [-7.98, 12.623, 27.276], [-10.789, 13.558, 27.272], [-0.489, 1.387, 27.267], [-8.604, 15.744, 27.273], [1.696, 3.572, 27.266], [-2.79, 4.093, 28.404], [-0.605, 6.278, 28.403], [-3.414, 7.217, 28.409], [-6.223, 8.151, 28.415], [-1.229, 9.401, 28.409], [-4.038, 10.336, 28.416], [-6.845, 11.269, 28.42], [-9.654, 12.202, 28.417], [-9.031, 9.084, 28.42], [-7.469, 14.387, 28.418], [-10.278, 15.324, 28.411], [0.021, 3.153, 28.404], [-12.463, 13.139, 28.411], [2.207, 5.338, 28.404], [-0.093, 8.042, 29.548], [-2.278, 5.857, 29.547], [-5.088, 6.794, 29.554], [-3.526, 12.099, 29.562], [-2.903, 8.98, 29.555], [-5.711, 9.913, 29.562], [-8.52, 10.846, 29.563], [-11.328, 11.78, 29.559], [-6.334, 13.031, 29.565], [-9.144, 13.965, 29.558], [1.157, 1.794, 29.55], [-1.654, 2.733, 29.546], [3.342, 3.978, 29.552], [0.531, 4.918, 29.544], [1.03, 6.664, 31.81], [-1.15, 4.488, 31.809], [-3.967, 5.432, 31.817], [-2.402, 10.744, 31.838], [-1.782, 7.616, 31.817], [-4.592, 8.55, 31.838], [-7.394, 9.486, 31.855], [-10.192, 10.404, 31.848], [-5.204, 11.661, 31.851], [-8.017, 12.584, 31.851], [-10.822, 13.526, 31.83], [-0.523, 1.359, 31.81], [-8.636, 15.7, 31.828], [1.655, 3.549, 31.815]]}, "structure_relaxed_in_r2scan": {"lattice_angstrom": [[4.37, 4.37, 0.0], [-13.11, 13.11, 0.0], [2.429, -2.576, 48.817]], "species": ["Ti", "Ti", "Ti", "Ti", "Ti", "Ti", "Ti", "Ti", "Ti", "Ti", "Ti", "Ti", "Ti", "Ti", "C", "C", "C", "C", "C", "C", "C", "C", "C", "C", "C", "C", "C", "C", "Ti", "Ti", "Ti", "Ti", "Ti", "Ti", "Ti", "Ti", "Ti", "Ti", "Ti", "Ti", "Ti", "Ti", "Sb", "Sb", "Sb", "Sb", "Sb", "Sb", "Sb", "Sb", "Al", "Al", "Al", "Al", "Al", "Al", "Sb", "Sb", "Sb", "Sb", "Sb", "Sb", "Al", "Al", "Al", "Al", "Al", "Al", "Sb", "Sb", "Sb", "Sb", "Sb", "Sb", "Al", "Al", "Al", "Al", "Al", "Al", "Sb", "Sb", "Sb", "Sb", "Sb", "Sb", "Al", "Al", "Al", "Al", "Al", "Al", "Sb", "Sb", "Sb", "Sb", "Sb", "Sb", "Al", "Al", "Al", "Al", "Al", "Al", "Sb", "Sb", "Sb", "Sb", "Sb", "Sb", "Al", "Al", "Al", "Al", "Al", "Al", "Sb", "Sb", "Sb", "Sb", "Sb", "Sb", "Al", "Al", "Al", "Al", "Sb", "Al", "Sb", "Al", "Sb", "Al", "Sb", "Sb", "Sb", "Sb", "Ti", "Ti", "Ti", "Ti", "Ti", "Ti", "Ti", "Ti", "Ti", "Ti", "Ti", "Ti", "Ti", "Ti", "C", "C", "C", "C", "C", "C", "C", "C", "C", "C", "C", "C", "C", "C", "Ti", "Ti", "Ti", "Ti", "Ti", "Ti", "Ti", "Ti", "Ti", "Ti", "Ti", "Ti", "Ti", "Ti", "Al", "Al", "Al", "Al", "Al", "Al", "Al", "Al", "Al", "Al", "Al", "Al", "Al", "Al", "Ti", "Ti", "Ti", "Ti", "Ti", "Ti", "Ti", "Ti", "Ti", "Ti", "Ti", "Ti", "Ti", "Ti", "C", "C", "C", "C", "C", "C", "C", "C", "C", "C", "C", "C", "C", "C", "Ti", "Ti", "Ti", "Ti", "Ti", "Ti", "Ti", "Ti", "Ti", "Ti", "Ti", "Ti", "Ti", "Ti", "Al", "Al", "Al", "Al", "Al", "Al", "Al", "Al", "Al", "Al", "Al", "Al", "Al", "Al", "Ti", "Ti", "Ti", "Ti", "Ti", "Ti", "Ti", "Ti", "Ti", "Ti", "Ti", "Ti", "Ti", "Ti", "C", "C", "C", "C", "C", "C", "C", "C", "C", "C", "C", "C", "C", "C", "Ti", "Ti", "Ti", "Ti", "Ti", "Ti", "Ti", "Ti", "Ti", "Ti", "Ti", "Ti", "Ti", "Ti", "Al", "Al", "Al", "Al", "Al", "Al", "Al", "Al", "Al", "Al", "Al", "Al", "Al", "Al"], "cartesian_positions_angstrom": [[0.916, 6.553, -14.735], [-4.068, 5.318, -14.734], [-2.515, 10.62, -14.727], [-4.685, 8.458, -14.726], [-1.258, 4.394, -14.72], [-1.885, 7.509, -14.718], [-7.514, 9.385, -14.7], [-0.622, 1.242, -14.71], [1.526, 3.407, -14.693], [-5.319, 11.57, -14.704], [-8.752, 15.587, -14.682], [-8.133, 12.482, -14.674], [-10.958, 13.421, -14.661], [-10.307, 10.311, -14.675], [-5.196, 6.673, -13.601], [-1.767, 2.619, -13.609], [-5.831, 9.806, -13.589], [3.214, 3.816, -13.585], [-2.397, 5.759, -13.567], [-0.22, 7.927, -13.584], [-6.443, 12.929, -13.552], [-3.642, 11.975, -13.556], [0.392, 4.788, -13.536], [-3.023, 8.866, -13.538], [-9.274, 13.821, -13.511], [-11.458, 11.659, -13.498], [-8.637, 10.709, -13.486], [1.002, 1.654, -13.474], [2.104, 5.202, -12.526], [-6.314, 8.019, -12.508], [-2.907, 3.941, -12.511], [-1.34, 9.317, -12.461], [-3.537, 7.07, -12.457], [-7.587, 14.255, -12.416], [-9.777, 12.08, -12.41], [-0.717, 6.21, -12.424], [-6.937, 11.15, -12.427], [-4.169, 10.224, -12.415], [-10.422, 15.176, -12.414], [-0.149, 3.041, -12.407], [-12.642, 12.963, -12.379], [-4.77, 13.318, -12.393], [1.31, 6.488, -10.32], [-2.472, 10.932, -10.233], [-10.834, 13.354, -10.121], [-6.495, 13.038, -10.121], [2.387, 3.6, -10.118], [-6.541, 9.62, -10.114], [-2.058, 7.956, -10.055], [-1.972, 4.926, -10.014], [-4.307, 8.869, -8.674], [-8.66, 8.765, -8.531], [-13.002, 13.074, -8.549], [-4.272, 4.314, -8.484], [-8.675, 13.122, -8.518], [0.201, 4.357, -8.473], [-8.756, 10.941, -6.971], [-8.702, 15.292, -6.964], [-4.42, 6.616, -7.046], [-4.356, 10.949, -6.947], [-0.022, 2.142, -6.981], [0.028, 6.529, -6.867], [-2.185, 10.925, -5.408], [-6.555, 10.925, -5.408], [2.185, 6.555, -5.408], [-2.185, 6.555, -5.408], [-6.555, 15.295, -5.408], [2.185, 2.185, -5.408], [-6.555, 8.74, -3.863], [-6.555, 13.11, -3.863], [-2.185, 4.37, -3.863], [-2.185, 8.74, -3.863], [-10.925, 13.11, -3.863], [2.185, 4.37, -3.863], [0.0, 8.74, -2.318], [-4.37, 8.74, -2.318], [-8.74, 17.48, -2.318], [0.0, 4.37, -2.318], [-4.37, 13.11, -2.318], [-8.74, 13.11, -2.318], [-4.37, 6.555, -0.772], [-4.37, 10.925, -0.772], [0.0, 2.185, -0.772], [0.0, 6.555, -0.772], [-8.74, 10.925, -0.772], [-8.74, 15.295, -0.772], [2.185, 6.555, 0.772], [-2.185, 6.555, 0.772], [-6.555, 15.295, 0.772], [2.185, 2.185, 0.772], [-2.185, 10.925, 0.772], [-6.555, 10.925, 0.772], [-2.185, 4.37, 2.318], [-2.185, 8.74, 2.318], [-10.925, 13.11, 2.318], [2.185, 4.37, 2.318], [-6.555, 8.74, 2.318], [-6.555, 13.11, 2.318], [-8.74, 17.48, 3.863], [0.0, 4.37, 3.863], [-4.37, 13.11, 3.863], [-8.74, 13.11, 3.863], [0.0, 8.74, 3.863], [-4.37, 8.74, 3.863], [0.0, 2.185, 5.408], [0.0, 6.555, 5.408], [-8.74, 10.925, 5.408], [-8.74, 15.295, 5.408], [-4.37, 6.555, 5.408], [-4.37, 10.925, 5.408], [-6.561, 15.335, 6.924], [2.21, 2.174, 6.953], [-2.186, 10.795, 6.941], [-6.548, 10.923, 7.009], [2.181, 6.562, 6.98], [-2.203, 6.674, 6.96], [-11.302, 13.108, 8.362], [-1.775, 8.737, 8.559], [-2.495, 4.412, 8.465], [-6.65, 8.648, 8.458], [-6.471, 13.145, 8.57], [2.426, 4.429, 8.593], [-0.079, 4.515, 9.409], [-8.93, 12.84, 9.458], [-4.202, 8.635, 9.445], [-6.776, 8.372, 11.186], [-0.336, 6.541, 11.245], [-2.674, 4.339, 11.227], [-4.268, 10.59, 11.324], [-6.061, 13.028, 11.292], [-8.385, 10.814, 11.345], [2.326, 4.93, 11.343], [-4.445, 6.688, 11.32], [0.047, 2.74, 11.438], [-9.543, 14.532, 11.477], [-11.536, 11.942, 11.502], [-2.343, 10.832, 13.516], [-4.542, 8.613, 13.54], [-1.76, 7.563, 13.521], [-7.994, 12.651, 13.61], [-1.093, 4.484, 13.593], [1.125, 6.67, 13.609], [-10.177, 10.441, 13.636], [1.697, 3.506, 13.674], [-3.873, 5.426, 13.598], [-7.339, 9.552, 13.63], [-0.5, 1.3, 13.693], [-5.169, 11.749, 13.646], [-10.823, 13.522, 13.75], [-8.618, 15.742, 13.789], [-1.224, 9.391, 14.606], [-6.188, 8.172, 14.716], [-3.402, 7.216, 14.7], [-0.592, 6.282, 14.71], [-4.007, 10.373, 14.721], [-2.767, 4.077, 14.748], [-6.837, 11.299, 14.746], [-9.006, 9.109, 14.756], [-9.651, 12.196, 14.79], [2.196, 5.305, 14.796], [0.015, 3.125, 14.797], [-7.47, 14.39, 14.806], [-10.305, 15.302, 14.868], [-12.479, 13.122, 14.885], [-2.875, 8.992, 15.813], [-5.067, 6.8, 15.832], [-0.098, 8.044, 15.838], [-2.26, 5.862, 15.863], [-5.668, 9.931, 15.872], [0.51, 4.922, 15.902], [-3.482, 12.111, 15.88], [-1.664, 2.73, 15.915], [-8.5, 10.861, 15.918], [-6.316, 13.042, 15.923], [-9.131, 13.942, 15.968], [1.132, 1.79, 15.981], [3.311, 3.972, 15.986], [-11.308, 11.762, 15.983], [0.979, 6.658, 18.165], [-1.197, 4.472, 18.171], [-3.996, 5.398, 18.14], [-2.415, 10.696, 18.137], [-1.807, 7.6, 18.138], [-4.6, 8.515, 18.136], [-7.406, 9.459, 18.165], [-10.215, 10.371, 18.197], [-5.216, 11.638, 18.166], [-8.034, 12.559, 18.196], [-10.861, 13.504, 18.216], [-0.582, 1.342, 18.213], [-8.675, 15.677, 18.215], [1.597, 3.527, 18.209], [-0.088, 8.046, 20.44], [-2.273, 5.86, 20.438], [-5.08, 6.794, 20.433], [-3.517, 12.1, 20.44], [-2.894, 8.981, 20.434], [-5.702, 9.915, 20.442], [-8.512, 10.846, 20.458], [-11.325, 11.781, 20.466], [-6.326, 13.029, 20.457], [-9.14, 13.965, 20.468], [1.16, 1.793, 20.465], [-1.651, 2.737, 20.453], [3.344, 3.978, 20.464], [0.534, 4.921, 20.454], [-2.789, 4.095, 21.585], [-0.604, 6.28, 21.585], [-3.409, 7.215, 21.576], [-6.214, 8.147, 21.58], [-1.224, 9.4, 21.578], [-4.03, 10.333, 21.581], [-6.838, 11.264, 21.595], [-9.651, 12.198, 21.605], [-9.023, 9.079, 21.594], [-7.465, 14.384, 21.604], [-10.279, 15.322, 21.607], [0.02, 3.154, 21.598], [-12.464, 13.137, 21.607], [2.205, 5.34, 21.597], [1.066, 6.698, 22.733], [-1.119, 4.513, 22.733], [-3.924, 5.45, 22.724], [-2.358, 10.752, 22.724], [-1.739, 7.635, 22.724], [-4.544, 8.567, 22.723], [-7.35, 9.498, 22.733], [-10.162, 10.432, 22.743], [-5.165, 11.684, 22.734], [-7.976, 12.617, 22.743], [-10.791, 13.556, 22.749], [-0.494, 1.387, 22.743], [-8.606, 15.741, 22.748], [1.692, 3.572, 22.743], [-0.019, 8.097, 25.004], [-2.204, 5.912, 25.004], [-5.012, 6.846, 25.005], [-3.449, 12.146, 25.009], [-2.827, 9.031, 25.004], [-5.635, 9.961, 25.009], [-8.442, 10.892, 25.015], [-11.252, 11.829, 25.017], [-6.257, 13.078, 25.015], [-9.067, 14.014, 25.017], [1.232, 1.846, 25.014], [-1.578, 2.787, 25.008], [3.418, 4.03, 25.014], [0.607, 4.973, 25.008], [1.073, 6.697, 27.281], [-1.113, 4.512, 27.281], [-3.922, 5.449, 27.283], [-2.362, 10.755, 27.286], [-1.738, 7.636, 27.282], [-4.547, 8.57, 27.286], [-7.357, 9.503, 27.29], [-10.165, 10.436, 27.292], [-5.171, 11.688, 27.29], [-7.98, 12.621, 27.292], [-10.789, 13.557, 27.289], [-0.487, 1.387, 27.285], [-8.604, 15.743, 27.289], [1.698, 3.572, 27.285], [-2.784, 4.094, 28.423], [-0.599, 6.279, 28.421], [-3.409, 7.215, 28.426], [-6.218, 8.149, 28.431], [-1.224, 9.4, 28.426], [-4.034, 10.335, 28.431], [-6.843, 11.267, 28.434], [-9.653, 12.201, 28.434], [-9.029, 9.082, 28.434], [-7.467, 14.386, 28.434], [-10.276, 15.324, 28.43], [0.025, 3.154, 28.424], [-12.461, 13.139, 28.43], [2.211, 5.339, 28.425], [-0.085, 8.045, 29.566], [-2.27, 5.861, 29.566], [-5.079, 6.795, 29.57], [-3.52, 12.1, 29.575], [-2.896, 8.982, 29.57], [-5.704, 9.914, 29.575], [-8.515, 10.847, 29.577], [-11.325, 11.782, 29.576], [-6.329, 13.031, 29.579], [-9.14, 13.967, 29.574], [1.161, 1.798, 29.569], [-1.647, 2.738, 29.565], [3.349, 3.981, 29.571], [0.537, 4.922, 29.563], [1.0, 6.647, 31.831], [-1.174, 4.472, 31.83], [-3.991, 5.404, 31.839], [-2.43, 10.716, 31.848], [-1.802, 7.598, 31.835], [-4.616, 8.525, 31.849], [-7.425, 9.464, 31.864], [-10.221, 10.376, 31.855], [-5.229, 11.629, 31.86], [-8.054, 12.561, 31.862], [-10.861, 13.501, 31.844], [-0.554, 1.343, 31.832], [-8.674, 15.672, 31.847], [1.622, 3.531, 31.834]]}}], "notes_on_the_results": {"notes": ["the search could add or remove atoms at the chemical potentials given, as if from a reservoir, and the interface energy includes what that gained; had the two crystals been their only source, with pure elements left over, the same cells would give 1.41 J/m², or less if those elements reacted in turn"]}, "run_times": ["structure search with the learned potential PET-MAD, 3 runs (225 to 304 atoms): 1,247 to 1,731 s each on 16 vCPUs (AMD EPYC, Intel Xeon).", "r²SCAN relaxation in our DFT code, 2 runs (269 to 304 atoms): 704 to 1,399 s each on 60 vCPUs (AMD EPYC, Intel Xeon).", "r²SCAN single point in our DFT code (269 atoms): 678 s on 60 vCPUs (AMD EPYC).", "r²SCAN single point in our DFT code (304 atoms): 329 s on 60 vCPUs (Intel Xeon)."]}